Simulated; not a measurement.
{"formula": "AcInTe2", "space_group": "R-3m", "property": "effective masses", "method": {"name": "r²SCAN+rVV10 without spin–orbit coupling or phonons, as the bare bands' conductivity masses, averaged over each edge's carriers at 300 K", "program": "The DFT code and BoltzTraP2 26.3.1", "known_error": "In our tests against HSE06 with spin–orbit coupling, r²SCAN's mean masses were 8% off for the electrons of 12 semiconductors and 13% off for the holes of nine, which were mostly too light."}, "notes": ["A carrier's mass is the harmonic mean over directions.", "The distance to the next band is the least at one k-point, among the states within 0.1 eV of the edge.", "Spin–orbit coupling on its heavy atoms can change the masses markedly.", "Coordinates of k are in the reciprocal axes of the conventional cell.", "The remaining notes are on the crystal's structure and ground state.", "Without spin–orbit coupling, a narrow gap in r²SCAN+rVV10 of a compound of Sb, Te, Hg or Tl can be too wide as well as too narrow."], "values": {"electron_mass_mₑ": 0.52, "electron_masses_by_direction_mₑ": {"in the ab plane": 0.42, "along c": 0.96}, "electron_density_of_states_mass_mₑ": 1.4, "effective_density_of_conduction_states_at_300_K_per_cm3": 4.3e+19, "conduction_bottom_at": "zone-boundary point k = (0, 0.5, 1)", "distance_to_the_next_conduction_band_eV": 0.88, "hole_mass_mₑ": 0.23, "hole_masses_by_direction_mₑ": {"in the ab plane": 0.24, "along c": 0.21}, "hole_density_of_states_mass_mₑ": 0.22, "effective_density_of_valence_states_at_300_K_per_cm3": 2.5e+18, "valence_top_at": "zone-boundary point k = (0, 0, 1.5)", "distance_to_the_next_valence_band_eV": 1.45}, "structure": {"cell": {"a": 4.747, "c": 24.023}, "sites": [["In", "3a", 0, 0, 0], ["Ac", "3b", 0, 0, 0.5], ["Te", "6c", 0, 0, 0.2457]], "relaxed_in": "r²SCAN+rVV10", "starting_structure": "a calculated one from the Alexandria database"}, "ground_state": {"method": "r²SCAN+rVV10", "program": "dft", "energy_above_hull_meV_per_atom": 95, "magnetic_order": "none"}, "run_times": {"this_property": ["r²SCAN+rVV10 single point with band energies, 2 runs (4 atoms, 196 k-points): 27 s (bands at 48 k-points) and 38 s (bands at 201 k-points) on 4 vCPUs (Intel Xeon).", "r²SCAN+rVV10 single point with band energies, 4 runs (4 atoms, 196 k-points): from 9 s (bands at 256 k-points) to 16 s (bands at 259 k-points) on 16 vCPUs (Intel Xeon), summing to 54 s.", "BoltzTraP2, band interpolation and Boltzmann transport (4 atoms, 2 bands, 724 irreducible k-points): 25 s on 4 vCPUs (Intel Xeon).", "Together these used 20 vCPU-minutes."]}}